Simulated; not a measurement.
{"property": "XPS core-level shifts at a defect", "host": "4H-SiC", "formula": "SiC", "space_group": "P6_3mc", "defect": "Si on a site of C next to an interstitial O", "symbol": "Si_C–O_i(+2)", "charge": 2, "series": ["Core-level shifts of O in 4H-SiC", "Core-level shifts of the host's atoms around an interstitial guest next to Si on a site of C in 4H-SiC"], "method": "Every value is calculated by DFT, and not measured, in the plane-wave PAW program VASP 6.6.1. The cell has 160 sites, on a lattice from r²SCAN in our DFT code, with one mean-value k-point, a cutoff of 410 eV and the PAW files C, O and Si_GW. The start is the lowest state of this charge in an earlier search of many sites, shapes and spins, in r²SCAN and HSE06. Its relaxation is in the meta-GGA r²SCAN, as a closed shell. That state's bonds, charges and core levels are used to choose at most three atoms, within 5.5 Å of the defect. On that structure, r²SCAN, the screened hybrid HSE06 and the GGA PBEsol give each one's binding energy as the difference of two total energies (ΔSCF), without and with a whole core hole. Its electron leaves the cell, the valence electrons relax, and the atoms and the other core electrons are held. The hole has no spin, and there is no spin–orbit coupling. Such an energy holds a constant of the PAW file, so only its shift is given, from a reference in the same supercell. Our own code aligns each cell with the perfect one by its far atoms' core levels, and takes out the potential of a charged defect's images, as Kumagai and Oba's point charges (Phys. Rev. B 89, 195205) in the crystal's calculated static permittivity. Bader charges are from critic2, with the smooth valence density summed in the whole density's basins, so they can differ from all-electron ones. The warm-ups start from neutral atoms' density, which in a charged cell draws a harmless warning from VASP's mixer (BRMIX).", "definitions": "A positive shift is to a higher binding energy. It's that between two peaks of one sample, with one Fermi level, in the limit of few defects. A defect that moves the Fermi level also moves all the peaks together, which isn't counted. A charged defect's own potential is counted, with no screening by free carriers or by a nearby defect of the other sign. The initial-state part is from the Kohn–Sham core level in the ground state, and the screening part is the rest, which is negative where the electrons screen the hole better than at the reference. The final state is the one that an SCF with a closed shell reached, and there are no satellites, widths or intensities. Few atoms lie beside a dilute defect, so a shift doesn't show that its peak could be seen. A small v is a vacancy.", "lab_check": "This method missed its lab check, whose mark was a mean miss of 25%. On 36 shifts of a host's atom with one or two known bonds changed, r²SCAN's mean miss was 0.63 eV, or 56% of the measured shifts' mean size (59% in HSE06 and 52% in PBEsol). Of the 34 that were measured at 0.3 eV or more, it gave 33 the right sign and 1 almost no shift, but it gave the smaller shift of Si–H in silicon the wrong sign. All are lines of O, C, Si, Ge or As, so no metal's line was checked, and none was measured at a lone defect in a bulk crystal. They are of the same bond at a surface, at an interface or in a film, where its strain, screening and charge differ. Our shift was too large in 13 of the 14 where our defect was charged (mostly O–H), and too small in 15 of the 22 where it was neutral. On 6 shifts between two forms of a guest, mostly in heavily doped or implanted samples, r²SCAN's mean miss was 2.55 eV (89%), with every sign right. Most of that miss is from two shifts in SiO₂ between forms of opposite charge, which it made about 2.5 times too large.", "known_error": "In our tests in r²SCAN, a cell about twice as large moved 35 shifts at 16 charged defects by a mean 0.02 eV (1.5% of their mean size) and at most 0.08, and 12 shifts at 6 neutral ones by a mean 0.04 eV (6%) and at most 0.15, at a deep defect in silicon. A cutoff of 600 eV with harder PAW files for the light elements moved 20 shifts by a mean 0.01 eV (0.7%). Like atoms' core levels in the perfect cells differ by up to 0.04 eV, and mostly by under 0.01, so a shift of under 0.1 eV means little. Searching 61 defects again, with three times the random moves, found a lower state at 7 of their 183 stable charges (4%).", "notes": ["In our tests on a few gas molecules, the frozen core of this PAW file for Si made Si 2p shifts about 10% larger than all-electron ΔSCF's in PySCF with bonds to F or Cl, and about 20% with bonds to O."], "lines": [{"line": "O 1s", "atom": "O1", "which": "the defect's own O", "neighbours_in_r²SCAN": "3 Si at 1.71 to 1.73 Å", "against": "the line of O_C(+2) in the same crystal", "shift_eV": {"r²SCAN": -0.8, "HSE06": -0.8, "PBEsol": -0.71}, "agreement_between_methods": "The three methods agree on the sign. They span 0.09 eV, or 12% of their mean size.", "parts_in_r²SCAN_eV": {"initial_state": -1.61, "screening": 0.81}, "alignment_and_images_included_in_r²SCAN_eV": 0.09, "reference_sites_in_r²SCAN": [{"neighbours": "4 Si at 2.00 to 2.02 Å", "Bader_charge_e": -1.66}]}, {"line": "Si 2p", "atom": "Si2", "which": "part of the defect itself, on no site of Si's own or sharing one", "neighbours_in_r²SCAN": "1 O at 1.71 Å, 1 C at 2.03 Å and 3 Si at 2.11 to 2.35 Å", "against": "the mean line of Si's sites in the perfect crystal", "shift_eV": {"r²SCAN": 0.63, "HSE06": 0.72, "PBEsol": 0.66}, "agreement_between_methods": "The three methods agree on the sign. They span 0.09 eV, or 13% of their mean size.", "parts_in_r²SCAN_eV": {"initial_state": 0.86, "screening": -0.23}, "alignment_and_images_included_in_r²SCAN_eV": 0.76, "reference_sites_in_r²SCAN": [{"share": 0.5, "neighbours": "4 C at 1.88 to 1.89 Å", "Bader_charge_e": 2.74, "shift_from_the_mean_eV": -0.02}, {"share": 0.5, "neighbours": "4 C at 1.89 to 1.90 Å", "Bader_charge_e": 2.73, "shift_from_the_mean_eV": 0.02}]}, {"line": "C 1s", "atom": "C5", "which": "of the C at and around the defect, the one with the largest initial-state shift, which is on or near a site of its own, 2.0 Å from the nearest part of the defect", "neighbours_in_r²SCAN": "5 Si at 1.94 to 2.21 Å", "against": "the line of C on the same kind of site in the perfect crystal", "shift_eV": {"r²SCAN": 2.14, "HSE06": 2.17, "PBEsol": 2.04}, "shift_from_the_mean_line_of_all_its_sites_eV": {"r²SCAN": 2.12, "HSE06": 2.15, "PBEsol": 2.02}, "agreement_between_methods": "The three methods agree on the sign. They span 0.13 eV, or 6% of their mean size.", "parts_in_r²SCAN_eV": {"initial_state": 2.42, "screening": -0.28}, "alignment_and_images_included_in_r²SCAN_eV": 0.75, "reference_sites_in_r²SCAN": [{"is_this_atom's": true, "share": 0.5, "neighbours": "4 Si at 1.88 to 1.90 Å", "Bader_charge_e": -2.73, "shift_from_the_mean_eV": -0.03}, {"share": 0.5, "neighbours": "4 Si at 1.89 Å", "Bader_charge_e": -2.73, "shift_from_the_mean_eV": 0.03}]}], "structure_in_r²SCAN": {"shape": "One O lies 0.93 Å from a 4-fold site of C, with 3 Si at 1.71 to 1.73 Å. One Si lies between the sites, with 1 O at 1.71 Å, 2 C at 2.03 to 2.40 Å and 3 Si at 2.11 to 2.35 Å. Those two atoms are 1.71 Å apart. The site of C that holds O is of kind 1 of 2, which has 4 Si at 1.88 to 1.90 Å in the perfect crystal.", "largest_force_eV_per_Å": 0.02, "triplet_above_the_closed_shell_at_this_structure_and_k_point_eV": 1.85, "nearest_and_most_shifted_atoms": {"columns": "atom, x, y and z (Å from the defect's middle), and initial-state shift (eV; C 1s, O 1s and Si 2p) from its own site in the perfect crystal, or for one of the defect's own atoms from its reference", "rows": ["O1 -0.780 0.025 0.349 -1.61", "Si2 0.780 -0.025 -0.349 +0.86", "Si3 -1.844 -1.295 0.669 +1.45", "Si4 -0.391 1.642 0.814 +1.80", "C5 1.301 1.924 -0.095 +2.42", "Si6 1.762 -1.529 0.752 +0.25", "Si7 -0.005 -0.416 -2.349 +0.39", "C8 3.123 -0.471 -0.093 +1.12", "C9 -1.761 2.358 -0.086 +0.71", "C10 -3.279 -0.413 -0.068 +0.59", "C11 -1.658 -1.322 2.500 +0.69", "C12 -0.122 1.392 2.574 +0.86", "Si13 3.033 1.284 0.591 +1.08", "Si14 -3.256 1.377 0.550 +0.69", "Si15 3.041 -0.468 -2.027 +0.78", "C16 1.538 -1.379 -2.744 +0.56", "Si17 1.414 2.204 -2.042 +0.92", "C18 -1.604 -3.001 -0.060 +1.04", "Si19 1.406 4.021 0.591 +1.52"]}, "references": {"O_C(+2)": "One O lies on a 4-fold site of C, with 4 Si at 2.00 to 2.02 Å. The site of C that holds O is of kind 1 of 2, which has 4 Si at 1.88 to 1.90 Å in the perfect crystal."}, "primitive_cell_Å": ["3.0779 0.0000 0.0000", "-1.5390 2.6655 0.0000", "0.0000 0.0000 10.0772"], "supercell_matrix": [[0, 4, 0], [2, -1, -1], [-5, -2, 0]], "nearest_image_Å": 12.3}, "run_times": ["r²SCAN relaxation in VASP, with core levels and a triplet's single point, 2 runs (160 to 161 atoms): 414 to 726 s each on 16 vCPUs (AMD EPYC, Intel Xeon).", "r²SCAN relaxation of the perfect cell in VASP, with core levels and Bader charges (160 atoms): 369 s on 16 vCPUs (AMD EPYC).", "r²SCAN single point in VASP, and its Bader charges in critic2, 3 runs (160 to 161 atoms): 149 to 310 s each on 16 vCPUs (AMD EPYC).", "r²SCAN single points without a core hole and with each, in VASP, from a semilocal warm-up, 4 runs (160 to 161 atoms): 379 to 752 s each on 16 vCPUs (AMD EPYC).", "HSE06 single point without a core hole, in VASP, from a semilocal warm-up, 3 runs (160 to 161 atoms): 536 to 713 s each on 16 vCPUs (AMD EPYC).", "HSE06 single point with a core hole, in VASP, from a semilocal warm-up, 8 runs (160 to 161 atoms): 397 to 757 s each on 16 vCPUs (AMD EPYC).", "PBEsol single points without a core hole and with each, in VASP, from a semilocal warm-up, 4 runs (160 to 161 atoms): 113 to 385 s each on 16 vCPUs (AMD EPYC).", "PBEsol single point without a core hole, in VASP, from a semilocal warm-up (160 atoms): 72 s on 16 vCPUs (AMD EPYC)."]}